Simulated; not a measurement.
{"formula": "C6H5IN2O2", "space_group": "P-1", "property": "relaxed structure and formation energy", "method": {"name": "r²SCAN+rVV10", "program": "dft", "known_error": "On molecular and organic crystals with hydrogen in our tests, none with a Hubbard U, it put 14 formation energies 0.1 eV per atom below their measured enthalpies, and made volumes 5% too small, on average. Its competing phases and elements may have used any of our builds. Put on one zero, their energies agreed within 0.13 meV per atom in nine of ten, but about one magnetic run in fifty ended in another state."}, "notes": ["The values with spin–orbit coupling rest on a further run, with no atom moved. All the others leave it out.", "The hull is built from a list of measured and predicted phases of these elements, in the same method. Most of those were relaxed by a learned potential and then loosely by DFT, which in a few left the potential's cell as it was.", "The formation energy leaves out zero-point energy, which matters with so much hydrogen, and in our tests those of compounds rich in N–H bonds lay 0.06 to 0.19 eV per atom below their measured enthalpies.", "The cohesive energy is relative to free atoms, and not to free molecules.", "An organic compound can lie far above the hull and still keep, since its bonds change only over high barriers.", "The groups are judged by their atoms' distances, and leave out bonds to metals.", "A label such as C1 counts that element's sites, in the structure's order.", "The formation energy is relative to graphite, H₂ molecules, O₂ molecules, N₂ molecules and solid I₂.", "Our list of phases has no other structure of this formula, so none was compared."], "caution": "Some of these results are doubtful; see the notes after them.", "values": {"formation_energy_eV_per_atom": -0.062, "energy_above_hull_meV_per_atom": 433, "cohesive_energy_eV_per_atom": 4.73, "band_gap_eV": 1.55, "gap_is_direct": false, "least_direct_gap_eV": 1.6, "density_g_per_cm3": 2.42, "volume_Å3_per_atom": 11.32, "magnetic_order": "none", "formation_energy_with_spin_orbit_eV_per_atom": -0.061, "band_gap_with_spin_orbit_eV": 1.54, "least_direct_gap_with_spin_orbit_eV": 1.6, "covalent_groups_of_non_metals_per_formula_unit": {"C6H5IN2O2": 1}, "dimensions_of_bonding": 0, "is_polar": false, "nearest_neighbours_Å": {"H–N": 1.01, "C–H": 1.08, "O–N": 1.23, "C–N": 1.37, "C–C": 1.39, "C–I": 2.1}, "neighbours": {"C1 and C3": "1 N at 1.37 to 1.45 Å and 2 C at 1.39 to 1.41 Å", "C2, C5 and C6": "1 H at 1.08 Å and 2 C at 1.39 to 1.40 Å (C–C–C 117 to 121°)", "C4": "2 C at 1.39 and 1.41 Å (122° apart) and 1 I at 2.10 Å", "H1 and H3": "1 N at 1.01 Å, facing 1 O at 2.30 to 2.34 Å (N–H···O 128 to 146°)", "H2, H4 and H5": "1 C at 1.08 Å", "O1 and O2": "1 N at 1.23 Å", "N1": "2 H at 1.01 Å (113° apart) and 1 C at 1.37 Å", "N2": "2 O at 1.23 Å (123° apart) and 1 C at 1.45 Å", "I": "1 C at 2.10 Å"}, "lowest_mixture_of_other_formulas": [{"formula": "NH4I", "space_group": "P4/nmm", "share_of_atoms": 0.375, "formation_energy_eV_per_atom": -0.499, "structure_is_from": "the Materials Project"}, {"formula": "C", "share_of_atoms": 0.281}, {"formula": "C3H3O3N3", "space_group": "C2/c", "share_of_atoms": 0.25, "formation_energy_eV_per_atom": -0.711, "structure_is_from": "the Materials Project"}, {"formula": "CO2", "space_group": "Pa-3", "share_of_atoms": 0.094, "formation_energy_eV_per_atom": -1.384, "structure_is_from": "the Materials Project"}], "energy_above_that_mixture_meV_per_atom": 433}, "measured": ["Measured at 120 K: a = 6.424 Å, b = 7.498 Å, c = 8.293 Å, α = 71.42°, β = 85.28° and γ = 86.12° (Garden et al., Acta Crystallographica B, 2002; COD 2103326). The relaxed volume is 3.9% smaller. In the measured cell, the relaxed fractional coordinates put every atom but H within 0.07 Å of its measured place, and every H within 0.49 Å. A measured place of H is often rough, above all where it was found with X-rays, which hardly see H and put it too near the atom that it is bonded to.", "Measured: volume 12.03 Å³/atom (150 K, diffraction).", "Measured: volume 11.78 Å³/atom (120 K, diffraction)."], "structure": {"cell": {"a": 6.287, "b": 7.371, "c": 8.197, "alpha": 73.13, "beta": 85.88, "gamma": 86.13}, "sites": [["C", "2i", 0.0569, 0.1697, 0.1516], ["C", "2i", 0.0642, 0.6661, 0.1897], ["C", "2i", 0.1351, 0.2434, 0.848], ["C", "2i", 0.1444, 0.736, 0.886], ["C", "2i", 0.1981, 0.1633, 0.0132], ["C", "2i", 0.2029, 0.6562, 0.053], ["H", "2i", 0.0505, 0.1359, 0.408], ["H", "2i", 0.1085, 0.606, 0.3203], ["H", "2i", 0.2644, 0.0307, 0.329], ["H", "2i", 0.3547, 0.0937, 0.0361], ["H", "2i", 0.3594, 0.5866, 0.0774], ["O", "2i", 0.2304, 0.2957, 0.5613], ["O", "2i", 0.4683, 0.1653, 0.7432], ["N", "2i", 0.1105, 0.0788, 0.315], ["N", "2i", 0.2871, 0.2336, 0.7087], ["I", "2i", 0.3638, 0.7217, 0.6847]], "relaxed_in": "r²SCAN+rVV10", "before_relaxation": {"source": "a measured one from the Crystallography Open Database", "space_group": "P-1", "cell": {"a": 6.424, "b": 7.498, "c": 8.293, "alpha": 71.42, "beta": 85.28, "gamma": 86.12}, "sites": [["C", "2i", 0.0551, 0.1712, 0.1487], ["C", "2i", 0.0607, 0.6669, 0.1939], ["C", "2i", 0.1339, 0.2444, 0.846], ["C", "2i", 0.1412, 0.7368, 0.8906], ["C", "2i", 0.1949, 0.1652, 0.0093], ["C", "2i", 0.1972, 0.6579, 0.058], ["H", "2i", 0.0188, 0.084, 0.3976], ["H", "2i", 0.0982, 0.615, 0.3086], ["H", "2i", 0.2332, 0.0281, 0.3308], ["H", "2i", 0.3304, 0.1066, 0.0286], ["H", "2i", 0.3312, 0.5968, 0.0795], ["O", "2i", 0.2333, 0.3013, 0.5587], ["O", "2i", 0.4623, 0.1674, 0.7408], ["N", "2i", 0.1087, 0.0842, 0.3116], ["N", "2i", 0.2866, 0.2364, 0.7064], ["I", "2i", 0.3582, 0.7235, 0.6908]]}}, "notes_on_the_results": {"notes": ["DFT reaches this structure both by itself and after a learned potential has taken the relaxation's first steps. No distortion of lower symmetry was looked for, except any that an order of spins or orbitals brings, so the crystal may be unstable against one.", "The strongest bonds, judged by their lengths, form separate C₆H₅O₂N₂I groups, and the shortest contact between those is H–H at 2.23 Å. Between atoms other than H it is O–N at 3.07 Å.", "The relaxed crystal is itself among the listed phases, and the Materials Project or the COD lists a sample in its space group.", "No moments survive from a start with parallel spins.", "The band gap is indirect, from a point near k = (0.16, −0.34, 0.38) to the zone-boundary point k = (0.5, 0, 0.5). The least direct gap lies at a point near k = (0.34, −0.33, 0.26). Here k is in the reciprocal axes of the conventional cell.", "In our tests on crystals of molecules, so narrow a gap in r²SCAN+rVV10 was typically 25 to 40% narrower than HSE06's, which may itself be too narrow."]}, "run_times": {"relaxation_and_ground_state": ["The learned potential PET-MAD, first guess at the structure, which DFT may not use (32 atoms): 26 s on 4 vCPUs (AMD EPYC).", "r²SCAN+rVV10 single point, 3 runs (32 atoms, 24 k-points): from 6 s to 11 s (spin-polarised) on 16 vCPUs (AMD EPYC), summing to 27 s.", "r²SCAN+rVV10 relaxation, 5 runs (32 atoms): from 9 s (24 k-points, 2 steps) to 24 s (24 k-points, 13 steps) on 16 vCPUs (AMD EPYC), summing to 84 s.", "r²SCAN+rVV10 single point with band energies, 3 runs (32 atoms, 24 k-points): from 9 s (bands at 45 k-points) to 22 s (bands at 126 k-points) on 16 vCPUs (AMD EPYC), summing to 44 s.", "r²SCAN+rVV10+SOC single point with band energies (32 atoms, 24 k-points, bands at 16 k-points): 17 s on 16 vCPUs (AMD EPYC).", "Together these used 48 vCPU-minutes."]}}